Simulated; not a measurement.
{"material": "amorphous Ti₆₁Zr₃₉ oxide", "nominal_atomic_percent": {"O": 66.67, "Ti": 20.33, "Zr": 13.0}, "how_its_cells_were_made": "The learned potential PET-MAD-S 1.6 cooled 6 melts of about 100 atoms (starting temperature 3300 to 3900 K) at 73 to 85 K/ps, with its pressure corrected to DFT's, to 45% of their starting temperature, and then to 300 K in a few ps. VASP, in r²SCAN+rVV10 without spin, then relaxed each glass's atoms and volume at 0 K. Springs kept the hot anions from pairing. So fast a quench leaves more disorder than a real glass has, and the composition may really crystallise or unmix.", "cell": "Number 6 of 6. One cell's values scatter about the glass's.", "atoms_in_the_cell": {"O": 68, "Ti": 21, "Zr": 13}, "structure": {"method": "A learned potential's quench, last relaxed in r²SCAN+rVV10 by our DFT code.", "cubic_cell_side_angstrom": 10.656, "positions_angstrom": {"O": [[5.87, 0.93, 7.86], [3.45, 9.39, 10.38], [3.99, 4.11, 9.76], [8.25, 9.39, 7.27], [9.06, 6.12, 0.86], [0.56, 4.49, 8.13], [3.57, 2.08, 8.33], [0.67, 8.0, 8.16], [0.21, 3.69, 3.0], [4.84, 1.02, 10.27], [2.43, 6.18, 1.91], [7.41, 1.61, 9.91], [2.89, 4.46, 7.24], [8.28, 0.04, 5.15], [9.43, 9.13, 1.74], [7.9, 1.46, 1.85], [10.15, 1.26, 0.58], [5.63, 9.35, 8.73], [1.0, 9.45, 0.27], [6.02, 3.03, 0.67], [3.06, 3.56, 1.66], [10.64, 1.6, 6.21], [3.24, 8.4, 8.03], [7.55, 4.61, 2.23], [8.93, 6.23, 8.73], [6.77, 4.7, 9.48], [8.5, 4.28, 6.71], [6.84, 10.07, 0.36], [0.28, 9.57, 6.17], [8.71, 8.77, 9.57], [8.21, 1.39, 7.28], [8.56, 7.18, 6.38], [4.36, 6.87, 3.73], [2.04, 1.06, 1.42], [9.89, 3.84, 0.9], [9.02, 8.54, 4.27], [7.12, 2.5, 5.11], [5.95, 9.92, 5.66], [6.73, 9.74, 3.01], [9.22, 3.37, 9.36], [2.9, 8.3, 5.22], [1.56, 8.58, 2.58], [2.12, 2.13, 4.4], [8.62, 5.62, 4.13], [5.12, 4.04, 3.76], [9.92, 0.29, 8.59], [4.99, 1.52, 2.36], [1.29, 2.16, 9.68], [4.56, 8.85, 2.05], [3.25, 6.82, 9.97], [5.04, 5.29, 1.41], [6.46, 7.65, 4.77], [0.61, 7.05, 10.54], [5.65, 6.81, 7.79], [6.33, 5.27, 5.57], [3.0, 10.57, 6.52], [2.42, 5.05, 4.7], [5.88, 3.66, 7.37], [10.61, 6.61, 2.97], [0.74, 6.76, 5.62], [1.83, 10.29, 8.68], [6.0, 7.43, 10.54], [6.96, 7.17, 2.19], [0.15, 3.93, 5.65], [4.82, 1.79, 5.59], [3.51, 10.42, 3.72], [1.59, 4.51, 10.52], [10.21, 1.06, 3.57]], "Ti": [[6.15, 1.14, 1.02], [5.72, 3.51, 5.5], [4.79, 3.35, 2.09], [7.63, 8.8, 5.52], [6.7, 0.99, 6.13], [8.78, 2.35, 0.34], [1.96, 8.96, 6.68], [1.92, 8.27, 9.62], [6.26, 8.67, 1.45], [0.11, 7.98, 1.48], [0.37, 2.46, 4.4], [2.52, 3.55, 8.79], [3.26, 5.42, 0.59], [9.39, 5.07, 2.45], [0.6, 0.43, 9.78], [9.65, 0.15, 6.6], [1.46, 5.04, 6.23], [9.39, 7.95, 8.18], [4.83, 7.69, 9.03], [9.67, 6.91, 4.81], [3.32, 0.96, 5.05]], "Zr": [[8.7, 10.52, 2.99], [6.95, 5.71, 0.53], [1.19, 2.83, 1.17], [9.74, 3.08, 7.42], [6.22, 5.88, 3.65], [4.83, 8.83, 4.19], [3.96, 0.01, 8.66], [5.51, 2.8, 9.19], [2.24, 6.79, 3.83], [2.76, 9.93, 1.62], [7.15, 5.42, 7.54], [10.31, 5.17, 9.93], [7.45, 10.39, 9.0]]}}, "density": {"method": "The volume that VASP's r²SCAN+rVV10 gave after the learned potential's quench.", "known_error": "It was 4% from the measured density (root mean square) in 45 oxide glasses and dense films.", "g_per_cm3": 4.5}, "thermal_conductivity": {"method": "Calculated by the harmonic theory of Allen and Feldman, in r²SCAN+rVV10 without spin, by our plane-wave PAW DFT code. That relaxed the cell's atoms again at its volume, to 0.003 eV/Å, and found its force constants by perturbation theory, at 500 eV and Γ. They were interpolated to 4×4×4 wavevectors, with the long-ranged forces of the Born charges. A mode's diffusivity sums its couplings to the others by the heat flux, and we gave that sum's delta function a Gaussian's standard deviation of 1.2 meV, which is four spacings of the lower half of the modes. The modes have Bose–Einstein statistics, and the structure is frozen at every temperature. Anharmonicity, the long free paths of sound waves, any electrons' heat and a film's interfaces are left out.", "known_error": "It usually reads low, and it failed its check on films. For about 55 bulk oxide glasses at room temperature, it gave a median 0.8 of the measured value, and 0.65 to 1.1 for eight in ten. About a quarter of those were measured as diffusivities, which we multiplied by our own heat capacities. For 19 oxide and nitride films the median was 0.8 too, but that range was 0.5 to 1.6, and it predicted the changes between one laboratory's films no better than assuming none. In–Zn and In–Ga–Zn oxides read 0.45 to 0.75, and no oxide of Hf or Zr could be checked. Other temperatures are nearly unchecked, and the cold values can be much lower still, as Si₃N₄'s was at 100 K.", "at_300_k_w_per_m_k": 1.1, "along_x_y_and_z_at_300_k_w_per_m_k": [1.1, 1.14, 1.05], "by_temperature_w_per_m_k": {"100 K": 0.491, "150 K": 0.719, "200 K": 0.887, "250 K": 1.01, "300 K": 1.1, "400 K": 1.21, "500 K": 1.27, "600 K": 1.31}}, "dielectric_response": {"method": "Perturbation theory in r²SCAN+rVV10 by our DFT code, on a shifted 2×2×2 mesh, with the ions' part from the harmonic modes at Γ. One soft mode can dominate that part in a cell.", "known_error": "These weren't themselves checked against measurements. In 356 oxide cells both constants were a median 2% above those of a method in VASP, whose static constant erred by about 25% against measured oxides. That one was 1.6 to 1.8 times too high for five of nine films with much La or Zr, and only 0.4 to 0.6 of the four highest measured constants, those of Nb₂O₅, SrTa₂O₆, LaLuO₃ and a bismuth borate.", "electronic_dielectric_constant": 5.12, "static_dielectric_constant": 25.0, "mean_born_charges_e": {"O": -2.57, "Ti": 4.93, "Zr": 5.5}}, "run_times": ["r²SCAN+rVV10 relaxation, perturbation theory with a field and Allen–Feldman sums in our DFT code (102 atoms): 530 s on 16 vCPUs (AMD EPYC)."]}